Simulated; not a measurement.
{"formula": "Li2WO4", "space_group": "R-3", "property": "relaxed structure and ground state", "method": {"name": "revPBE+D3", "program": "dft", "in_general": "The crystal is relaxed with density functional theory in a plane-wave PAW code, using revPBE+D3, with spin. That is revPBE, a GGA functional, with the D3(BJ) correction for dispersion forces. DFT starts from a learned potential's guess (PET-MAD or PET-OMat) where that lies near the starting structure, and from the starting structure too where the guess goes far. A few collinear magnetic orders are tried wherever a moment survives, and the relaxation keeps the starting symmetry unless such an order lowers it. All this is at 0 K, for perfectly ordered crystals, without zero-point energy, spin–orbit coupling or a Hubbard U."}, "values": {"volume_Å3_per_atom": 13.62, "density_g_per_cm3": 4.56, "formation_energy_eV_per_atom": -2.204, "band_gap_eV": 5.15, "least_direct_gap_eV": 5.19, "magnetic_order": "none"}, "structure": {"cell": {"a": 14.369, "c": 9.599}, "sites": [["Li", "18f", 0.0197, 0.2121, 0.4144], ["Li", "18f", 0.0243, 0.2151, 0.0847], ["W", "18f", 0.0199, 0.2147, 0.7494], ["O", "18f", 0.0011, 0.3286, 0.7484], ["O", "18f", 0.0903, 0.2147, 0.9041], ["O", "18f", 0.0887, 0.2138, 0.5941], ["O", "18f", 0.0973, 0.2079, 0.2501]], "relaxed_in": "revPBE+D3", "starting_structure": "a measured one from the Crystallography Open Database", "before_relaxation": {"space_group": "R-3", "cell": {"a": 14.361, "c": 9.602}, "sites": [["Li", "18f", 0.014, 0.205, 0.409], ["Li", "18f", 0.027, 0.214, 0.089], ["W", "18f", 0.0204, 0.2157, 0.7493], ["O", "18f", 0.001, 0.3285, 0.7498], ["O", "18f", 0.0909, 0.2147, 0.9007], ["O", "18f", 0.097, 0.2205, 0.5972], ["O", "18f", 0.0995, 0.2112, 0.25]]}}, "measured": ["Measured at an unlisted temperature: a = 14.361 Å and c = 9.602 Å (Zachariasen and Plettinger, Acta Crystallographica 14, 229, 1961; COD 2310515). The relaxed volume is 0.1% larger. In the measured cell, the relaxed fractional coordinates put every atom within 0.12 Å of its measured place."], "notes_on_the_results": {"notes": ["Relaxed Li₂WO₄: space group R-3, 42 atoms in the primitive cell, 13.62 Å³ per atom, 4.56 g/cm³", "Neighbours: Li1 and Li2 have 4 O at 1.93 to 1.99 Å [LiO₄ tetrahedron, angles 100 to 116°]. W has 4 O (3 at 1.79 and 1 at 1.80 Å) [WO₄ tetrahedron]. O1, O2, O3 and O4 have 1 W at 1.79 to 1.80 Å and 2 Li at 1.93 to 1.99 Å. The shortest Li–Li distance is 3.16 Å and Li–W 3.22 Å.", "Formation energy: −2.204 eV per atom, from bcc Li (space group Im-3m), bcc W (space group Im-3m) and O₂ molecules.", "Magnetism: no moments survive from a start with parallel spins.", "Band gap (revPBE+D3): 5.15 eV, indirect, from Γ to a point near k = (0.99, −0.02, 0.01). The least direct gap is 5.19 eV, at a point near k = (0.2, 0, 0.2). Here k is in the reciprocal axes of the conventional cell."]}, "run_times": {"this_calculation": ["The learned potential PET-MAD, first guess at the structure, which DFT may not use (42 atoms): 15 s on 4 vCPUs (AMD EPYC).", "revPBE+D3 single point, 2 runs (42 atoms): 6 s (80 k-points) and 7 s (3×3×3 k-mesh, spin-polarised) on 16 vCPUs (AMD EPYC).", "revPBE+D3 relaxation (42 atoms, 3×3×3 k-mesh, 5 steps): 9 s on 16 vCPUs (Intel Xeon).", "revPBE+D3 single point with band energies, 2 runs (42 atoms, 3×3×3 k-mesh): 9 s (bands at 47 k-points) and 31 s (bands at 70 k-points) on 16 vCPUs (AMD EPYC).", "s-dftd3, D3 dispersion energies at several volumes (42 atoms): 1 s on 4 vCPUs (AMD EPYC).", "Together these used 18 vCPU-minutes."]}}